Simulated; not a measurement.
{"formula": "Cr4AlB6", "space_group": "Cmmm", "property": "relaxed structure and formation energy", "method": {"name": "r²SCAN", "program": "dft", "known_error": "On magnetic metals in our tests, it missed measured formation enthalpies by 0.08 eV per atom and volumes by 2% on average."}, "notes": ["A learned potential took the relaxation's first steps, and DFT finished it. No distortion of lower symmetry was looked for, except any that an order of spins or orbitals brings, so the crystal may be unstable against one.", "The hull is built from a list of measured and predicted phases of these elements, in the same method. Most of those were relaxed by a learned potential and then loosely by DFT, which in a few left the potential's cell as it was.", "In our tests the cohesive energies of 22 transition metals missed by 0.4 eV per atom on average, and a compound carries its elements' errors in proportion.", "The states at the Fermi level are averaged over about 0.1 eV.", "A label such as Cr1 counts that element's sites, in the structure's order.", "Our list of phases has no other structure of this formula, so none was compared.", "r²SCAN puts the magnetic metals Cr, Fe and Co too low in energy beside many of their compounds, so one that has been made can seem unstable, most of all where that element is among its competing phases. In our tests, the formation energies of CoSb, Co₂P, Zr₂Co, HfCo₂, FeGe, FeSi and Cr₃Si lay about 0.1 to 0.2 eV per atom above measured ones, but those of Pt's alloys with Cr or Fe (CrPt₃, FePt, FePt₃ and Fe₃Pt) lay about as far below.", "r²SCAN can give a metal moments that are too large, or that the real one lacks, and can choose the wrong order."], "values": {"formation_energy_eV_per_atom": -0.373, "energy_above_hull_meV_per_atom": 0, "cohesive_energy_eV_per_atom": 5.34, "band_gap_eV": 0.0, "states_at_fermi_level_per_eV_per_atom": 0.27, "unenhanced_sommerfeld_coefficient_mJ_per_K2_per_mol_of_atoms": 0.64, "density_g_per_cm3": 5.33, "volume_Å3_per_atom": 8.49, "magnetic_order": "ferrimagnetic", "kind_of_order_is_decided_in_this_method": true, "net_moment_μB_per_formula_unit": 2.73, "dimensions_of_bonding": 3, "is_polar": false, "nearest_neighbours_Å": {"B–B": 1.7, "Cr–B": 2.14, "Al–B": 2.22}, "neighbours": {"Cr1": "6 B (2 at 2.14 and 4 at 2.19 Å), 4 Al at 2.65 Å and 6 Cr (2 at 2.78, 2 at 2.95 and 2 at 3.00 Å)", "Cr2": "12 B (4 at 2.26, 4 at 2.28 and 4 at 2.30 Å) and 8 Cr at 2.78 to 3.02 Å", "Al": "2 B at 2.22 Å (180° apart) and 8 Cr at 2.65 Å", "B1": "3 B (1 at 1.72 and 2 at 1.74 Å) and 6 Cr (2 at 2.14 and 4 at 2.26 Å)", "B2": "3 B (2 at 1.70 and 1 at 1.72 Å) and 6 Cr (4 at 2.28 and 2 at 2.30 Å)", "B3": "2 B at 1.74 Å (116° apart), 6 Cr (4 at 2.19 and 2 at 2.30 Å) and 1 Al at 2.22 Å"}, "shortest_distances_of_other_pairs_Å": {"Al–Al": 2.95}, "lowest_mixture_of_other_formulas": [{"formula": "Cr3AlB4", "space_group": "Pmmm", "share_of_atoms": 0.727, "formation_energy_eV_per_atom": -0.381, "structure_is_from": "the Materials Project"}, {"formula": "CrB2", "space_group": "P6/mmm", "share_of_atoms": 0.273, "formation_energy_eV_per_atom": -0.351, "structure_is_from": "the Materials Project"}], "energy_above_that_mixture_meV_per_atom": -1}, "structure": {"cell": {"a": 2.948, "b": 21.14, "c": 2.996}, "sites": [["Cr", "4i", 0, 0.0764, 0], ["Cr", "4i", 0, 0.3123, 0], ["Al", "2c", 0.5, 0, 0.5], ["B", "4j", 0, 0.1483, 0.5], ["B", "4j", 0, 0.2297, 0.5], ["B", "4j", 0, 0.3951, 0.5]], "relaxed_in": "r²SCAN", "before_relaxation": {"source": "a calculated one from the Materials Cloud three-dimensional crystals database, as copied in the data set Massive Atomic Diversity", "space_group": "Cmmm", "cell": {"a": 2.927, "b": 21.207, "c": 2.905}, "sites": [["Cr", "4i", 0, 0.0773, 0], ["Cr", "4i", 0, 0.3114, 0], ["Al", "2c", 0.5, 0, 0.5], ["B", "4j", 0, 0.1484, 0.5], ["B", "4j", 0, 0.2299, 0.5], ["B", "4j", 0, 0.3955, 0.5]]}}, "notes_on_the_results": {"notes": ["The formation energy is relative to antiferromagnetic bcc Cr, fcc Al and α-rhombohedral B."]}, "run_times": {"relaxation_and_ground_state": ["r²SCAN single point, 2 runs (11 atoms): 17 s (585 k-points, light settings) and 49 s (112 k-points, spin-polarised) on 4 vCPUs (Intel Xeon).", "r²SCAN single point, 37 runs (spin-polarised): from 10 s (11 atoms, 585 k-points, light settings) to 4.0 min (22 atoms, 360 k-points, light settings) on 16 vCPUs, summing to 37 min.", "r²SCAN relaxation, 8 runs (spin-polarised): from 41 s (11 atoms, 400 k-points, 6 steps) to 5.0 min (44 atoms, 100 k-points, 6 steps) on 16 vCPUs (AMD EPYC), summing to 16 min.", "r²SCAN single point with band energies (11 atoms, 1,040 k-points, bands at 496 k-points, spin-polarised): 33 s on 16 vCPUs (AMD EPYC).", "Together these used 14 vCPU-hours."]}}